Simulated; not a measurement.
{"formula": "Fe2GeO5", "space_group": "Cmcm", "property": "magnetic ordering temperature, exchange couplings and magnons", "method": {"name": "r²SCAN linear response, with a classical Monte Carlo", "program": "The DFT code and UppASD 6.0.2"}, "notes": ["The spins are turned slightly, with all the electrons free to relax, and the energy is mapped on E = −Σ J e·e over pairs of unit vectors, so a positive J favours parallel spins.", "The magnons are from linear spin-wave theory without anisotropy.", "The response leaves out the U with which the crystal was relaxed.", "The Curie–Weiss temperature is much rougher than an ordering temperature, and can have the wrong sign where couplings compete.", "A coupling's neighbours are the number of such pairs that an atom of its first site has, on average.", "With the same couplings, quantum spins S would have mean-field and Curie–Weiss temperatures (S + 1)/S times as large as these classical ones.", "The remaining notes are on the crystal's structure and ground state.", "In our tests on oxides, the gap in r²SCAN with a U missed measured ones by 0.5 eV on average, and was about as often too wide as too narrow.", "r²SCAN+U can choose the wrong magnetic order, or give one to a crystal that really has none."], "caution": "Some of these results are doubtful; see the notes after them.", "structure": {"cell": {"a": 3.73, "b": 9.836, "c": 9.661}, "sites": [["Fe", "8f", 0, 0.1373, 0.0688], ["Ge", "4c", 0, 0.8181, 0.25], ["O", "4c", 0, 0.265, 0.25], ["O", "8f", 0, 0.052, 0.6163], ["O", "8f", 0, 0.3065, 0.5921]], "relaxed_in": "r²SCAN+U (U = 2.5 eV on Fe)", "starting_structure": "a calculated one from the Open Quantum Materials Database"}, "values": {"neel_temperature_K": null, "mean_field_temperature_K": 565, "curie_weiss_temperature_K": -641, "model_keeps_the_order": true, "magnon_bandwidth_meV": 63, "fastest_magnon_speed_km_per_s": 30, "slowest_magnon_speed_km_per_s": 4.2, "mean_spins_with_what_they_induce_μB": {"Fe": 4.83}, "chief_couplings": [{"pair": "Fe–Fe", "distance_Å": 3.01, "neighbours": 1, "spins": "opposed", "J_meV": -21.7}, {"pair": "Fe–Fe", "distance_Å": 3.19, "neighbours": 1, "spins": "opposed", "J_meV": -3.2}, {"pair": "Fe–Fe", "distance_Å": 3.19, "neighbours": 1, "spins": "parallel", "J_meV": -2.0}, {"pair": "Fe–Fe", "distance_Å": 3.5, "neighbours": 1, "spins": "opposed", "J_meV": -15.4}, {"pair": "Fe–Fe", "distance_Å": 3.73, "neighbours": 2, "spins": "opposed", "J_meV": -53.1}, {"pair": "Fe–Fe", "distance_Å": 5.26, "neighbours": 4, "spins": "half opposed", "J_meV": -1.7}, {"pair": "Fe–Fe", "distance_Å": 6.16, "neighbours": 1, "spins": "opposed", "J_meV": -4.7}, {"pair": "Fe–Fe", "distance_Å": 6.16, "neighbours": 2, "spins": "half opposed", "J_meV": -0.7}]}, "ground_state": {"method": "r²SCAN+U", "program": "dft", "energy_above_hull_meV_per_atom": 49, "magnetic_order": "antiferromagnetic"}, "notes_on_the_results": {"notes": ["In this calculation it is an insulator.", "All of one atom's couplings add up to: Fe +147 meV. In such a sum each counts as positive where it favours this order. The model fades them out between 7 and 14 Å, and each sum is of the faded ones, though the chief couplings are given whole. In the model, parallel spins lie 156 meV per spin above this order, with the structure held.", "This order isn't quite stable in the model, but cooling it in UppASD finds nothing that is lower by a thousandth of its energy.", "In a classical Monte Carlo (UppASD) it orders at 115 K, against 565 K in mean field. In one direction the order has next to no stiffness, so the Monte Carlo's figure depends much on the shape of the sample that was simulated, and isn't given as a value.", "The response is on a k-mesh of 63 points, with a smearing of 0.05 eV.", "For Cr, Mn, Fe and Ni, r²SCAN's couplings are usually too strong (judging by Alaei et al., arXiv:2504.15764). Classical spins order too low, which partly hides that in the temperature."]}, "run_times": {"this_property": ["r²SCAN single point (32 atoms, 40 k-points, spin-polarised, light settings): 10 s on 16 vCPUs (AMD EPYC).", "r²SCAN single point with exchange couplings (32 atoms, 63 k-points, spin-polarised): 7.0 min on 16 vCPUs (Intel Xeon).", "UppASD, classical Heisenberg Monte Carlo temperature scan with the model's ground state and spin waves (8 spins and 1,000 couplings per cell, supercells of some thousands of spins): 14 min on 2 vCPUs (AMD EPYC).", "Together these used 2.4 vCPU-hours."]}}